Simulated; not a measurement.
{"formula": "Sb2O3", "space_group": "Pccn", "property": "point defect", "of": {"defect": "Sb vacancy"}, "method": {"name": "r²SCAN supercell at one k-point, searched from several starting structures in PBEsol, corrected for its size, and set against HSE06's band edges", "program": "VASP 6.6.1, with our DFT code for the band edges and the permittivity, and pydefect 0.10.1 for the correction", "known_error": "This sort of defect wasn't checked systematically, but donors' levels deeper than 0.1 eV were 0.4 eV from measured ones on average, and anion vacancies' 0.6 eV, and localised holes were up to 0.8 eV too deep; formation energies were 0.5 eV off for Schottky and Frenkel pairs, nearly all in halides, and a like calculation of neutral oxygen vacancies was 0.8 eV off."}, "notes": ["Charges from +3 to −3 were calculated, in a supercell of 80 atoms whose images lie 10.9 Å apart. There, at one mean-value k-point, away from Γ, VASP relaxed 34 defect structures with PBEsol, and then, with r²SCAN, the best at each charge that the defect held. A relaxation stops, often at its first step in the second functional, once it is predicted to gain under 4 meV more in the first or 8 meV in the second, and that gain is counted. One that runs out of steps may have up to 50 meV left. The size correction (after Kumagai and Oba) uses a static permittivity taken as 13 to over 200 by axis. In our DFT code's perturbation theory with r²SCAN a polar vibration is too near zero in frequency to fix the permittivity, and that vibration is taken as real and very soft.", "At a charge of −1 or above, the vacancy's holes can bond the anions around it in many ways. So further starting structures brought those anions together, or moved one towards the empty site. The most promising new structures, if any, were also relaxed in r²SCAN, and count where it finds them clearly lower. A still lower one isn't ruled out.", "The remaining notes are on the crystal's structure and ground state.", "The gap in r²SCAN is typically 20 to 30% too narrow, by our tests."], "caution": "Some of these results are doubtful; see the notes after them.", "values": {"host_band_gap_eV": 3.19, "stable_charges": null, "transition_levels": [{"charges": "-1/-2", "above_valence_band_eV": null, "below_conduction_band_eV": null}, {"charges": "-2/-3", "above_valence_band_eV": null, "below_conduction_band_eV": null}], "formation_energy_with_fermi_level_at_valence_band_top_eV": {"+2": 3.32, "-1": null, "-2": 5.62, "-3": 6.21}, "formation_energy_with_fermi_level_in_mid_gap_eV": 1.42, "growth_for_these_energies": {"favours_the_defect": "most", "chemical_potentials_from_elements_at_0_K_eV": {"Sb": -0.55}, "in_equilibrium_with": ["solid SbO₂ from the Materials Project"]}, "opposite_growth": {"chemical_potentials_from_elements_at_0_K_eV": {"Sb": 0.0}, "in_equilibrium_with": ["elemental Sb"], "adds_to_formation_energy_eV": 0.55}, "unpaired_electrons": {"-2": 1, "-3": 0}}, "structure": {"cell": {"a": 5.029, "b": 12.519, "c": 5.438}, "sites": [["Sb", "8e", 0.0465, 0.1274, 0.1786], ["O", "4c", 0.25, 0.25, 0.5247], ["O", "8e", 0.152, 0.0592, 0.8567]], "relaxed_in": "r²SCAN", "starting_structure": "a measured one from the Crystallography Open Database"}, "ground_state": {"method": "r²SCAN", "program": "our DFT code", "energy_above_hull_meV_per_atom": 0, "magnetic_order": "none"}, "notes_on_the_results": {"notes": ["Aligned by the mean electrostatic potential, HSE06's valence-band top lies 0.38 eV below r²SCAN's, and its conduction-band bottom 0.20 eV above r²SCAN's, whose gap is 2.61 eV with the supercell's settings. These values leave out spin–orbit coupling, which hardly changes the ground state's gap. Unless it is said below, a deep level stays put while those edges move, so its depth changes by that edge's shift.", "The level (−1/−2) isn't given: a further hole may well be held like the one before it, but this method can't show how deeply. At the level (−2/−3) the hole is localised on and around one Sb (one with 4 O neighbours). Its energy is taken from the orbital that it empties, in the distorted cell with that orbital filled, since r²SCAN would spread it out, and moves with the valence-band top from r²SCAN to HSE06. In our tests holes that spread this far over their neighbours came out 0.2 to 0.3 eV too deep in a cell of the usual size.", "At a charge of −3, its 3 nearest O (at first 1.99 to 2.03 Å away) move about 0.25 Å outwards. At a charge of +2, with one unpaired electron and 94% of the atoms' spin on two O, one O atom nearby moves 1.7 Å away from the site, and then has 2 Sb at 1.88 to 2.09 Å, while one other O atom moves 1.7 Å, and two O have formed a bond of 1.33 Å. At a charge of −2 the defect has the localised hole. 29% of its orbital is on one Sb, with 42% in all on two O nearby. The Sb's 4 bonds to O, of 1.97 to 2.37 Å, shorten by between 0.03 and 0.30 Å. The Sb moves 0.21 Å relative to those neighbours.", "The following capture's numbers are only for information, and aren't settled, since the carrier is loosely trapped, and in GaN such a one's emission came out 0.8 eV too low. At a charge of −2 the defect can capture an electron from the conduction-band bottom, which frees 2.61 eV. The atoms then move, by 4.8 amu^½ Å in mass-weighted distance, and give 0.99 eV to phonons, so the emission peaks at 1.62 eV. Of that relaxation, 0.36 eV is the correction for the cell's size, mostly for the ions' polarisation beyond it. The motion and its forces are only those within the cell. By the forces that set off that motion, the phonons' mean energy is 61 meV, and so the Huang–Rhys factor is 16. That makes the band 0.58 eV wide at half its height in the cold, and 0.63 eV at 300 K. The two states' parabolas cross 0.67 eV up, which is the classical barrier to capture without light. Any error in HSE06's gap passes into these energies.", "These further numbers aren't settled. By r²SCAN's own states, at +3, +2, +1, 0, −1 and −3, without the trapped one, (+2/−3) lies 0.58 eV above the valence-band top.", "A separate search, for the crystal's neutral vacancies, which our DFT code relaxed from a learned potential's guesses, found this defect lower, with a formation energy at the valence-band top of 4.06 eV at a charge of 0. So which charges are stable isn't settled, nor is any level or energy that this undercuts. Whether a charge more positive than −1 is stable isn't known, since that turns on an energy that this method can't give.", "These numbers aren't settled, and are only for information. The charges that came out stable are +2, −2 and −3. With the Fermi level at the valence-band top, the formation energy came out at 4.64 eV at a charge of +1, 5.50 eV at 0 and 5.58 eV or less at −1. A bound isn't a run's energy, but that of the next charge with a weakly bound carrier added. Counted from the valence-band top, the runs put the level (+2/−2) at 0.57 eV and the level (−2/−3) at 0.58 eV.", "O₂ is taken as no richer than at 1000 K and 1 bar, and all else is at 0 K. With the Fermi level less than 1.12 eV below the conduction-band bottom its energy is below zero, so it would form until it had pushed the Fermi level back.", "Only the nearest neighbours are listed, so longer bonds may be left out. HSE06 often makes so wide a gap too narrow, by a few tenths of an eV or, in the widest, by over 2 eV, so levels may lie further from one edge or both than is given, and one just inside the true gap may be missed. The edges' error also passes into the formation energies of charged states, and of those with a shallow or localised carrier.", "Another form of this crystal is 2 meV per atom lower, so this one may be unstable to a distortion that this supercell can't hold.", "The remaining notes are on the crystal's structure and ground state.", "The crystal's relaxation moved far from the starting structure."]}, "run_times": {"this_property": ["Our DFT code, r²SCAN single point, 2 runs (20 atoms): 8 s (36 k-points) and 15 s (120 k-points) on 4 vCPUs (AMD EPYC).", "Our DFT code, HSE06 single point (20 atoms, 36 k-points): 53 s on 16 vCPUs (AMD EPYC).", "Our DFT code, r²SCAN single point with band energies (20 atoms, 64 k-points, bands at 4 k-points): 12 s on 4 vCPUs (AMD EPYC).", "Our DFT code, r²SCAN DFPT Γ-point phonons, permittivity and Born charges with their ground state (20 atoms, 48 k-points, further k-points of its own for the field's response): 69 s on 16 vCPUs (AMD EPYC).", "Our DFT code, r²SCAN DFPT Γ-point phonons with their ground state (20 atoms, 160 k-points): 1.7 min on 16 vCPUs (AMD EPYC).", "pydefect, finite-size charge corrections, 43 runs: 2 to 11 s each on 4 vCPUs, summing to 3.1 min.", "Its runs, timed or not, include those on the perfect crystal, and any on an element, but not those behind its hull of competing phases."]}}